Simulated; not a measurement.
{"material": "amorphous Hf₉₀La₁₀ oxide", "family": "amorphous high-κ oxides", "design": {"base": "Hf", "second": "La", "second_percent": 10, "third": null, "third_percent": 0, "fourth": null, "fourth_percent": 0, "nitrogen": 0}, "nominal_atomic_percent": {"Hf": 30.51, "La": 3.39, "O": 66.1}, "method": "One cell of this glass, which learned potentials quenched from the melt and DFT then relaxed. One cell's values scatter about the glass's. Springs kept the hot anions from pairing. So fast a quench leaves more disorder than a real glass has, and the composition may really crystallise or unmix. VASP then calculated the cells in r²SCAN+rVV10 at one k-point, without spin. A cell counts as relaxed if no force is over 0.15 eV/Å. A learned potential proposes how the ions follow a strain or a field, and directions in which it slides are pinned. That can leave one cell's modulus a fifth too high. The moduli are Voigt's averages, an upper bound. Neighbours are counted within 1.32 times the cation's usual distance to its three nearest anions, and their means are over the cations. The mean bond length averages each kind of bond's median. The formation energy is from the elements' crystals and molecules, whose runs had their own cutoff and k-meshes, with no correction. The electrons' responses are plain r²SCAN's. The spectrum is of independent electrons on a finer mesh, with the empty bands raised by HSE06's shift. Tauc's line is fitted where α is 30,000 to 200,000 per cm, and no gap is given where it ends well below the cells' lowest transitions. The index is at 633 nm, from ε∞ in a finite field, with that spectrum's dispersion.", "check_against_measurements": {"summary": "Against measurements on dense films and bulk glasses of oxides and oxynitrides, this method's mean error, and its root-mean-square error in a change, were: density 1% low and 5% (45 cases); Young's modulus 18% low and 21% (29 cases); index 1% high and 3% (34 cases); dielectric constant κ 3% low and 37% (76 cases); Tauc gap 13% low and 23% (31 cases, and 1 with no value). Over amorphous materials of all sorts, they were 1% high and 2% for 50 bond lengths, and 1% high and 13% for 53 coordination numbers. No formation energy or thermal conductivity was compared.", "properties": {"density": {"bar": "met", "least_change_taken_as_resolved": "12%"}, "Young's modulus": {"bar": "missed, with an error in a change of 21% (23% among films), against a bar of 11% and 64% for predicting no change", "least_change_taken_as_resolved": "26%"}, "refractive index": {"bar": "missed, with an error in a change of 4.1% among films, against a bar of 3.5% and 19% for predicting no change", "least_change_taken_as_resolved": "7%"}, "dielectric constant κ": {"bar": "missed, with an error in a change of 37% (45% among films), against a bar of 15% and 90% for predicting no change", "least_change_taken_as_resolved": "57%"}, "Tauc gap": {"bar": "missed, with an error in a change of 23%, against a bar of 9% and 39% for predicting no change", "least_change_taken_as_resolved": "26%"}, "mean bond length": {"bar": "missed, with an error in a change of 2.7% among films, against a bar of 2% and 22% for predicting no change", "least_change_taken_as_resolved": "4%"}, "mean coordination number": {"bar": "missed, with an error in a change of 13% (15% among films), against a bar of 10% and 69% for predicting no change", "least_change_taken_as_resolved": "17%"}}}, "atoms_in_the_cell": {"Hf": 31, "La": 2, "O": 65}, "density_g_per_cm3": 9.268, "youngs_modulus_gpa": 148.872, "mean_coordination": 6.424, "mean_bond_length_angstrom": 2.121, "formation_energy_ev_per_atom": -3.757, "static_dielectric_constant": 19.676, "refractive_index": 2.083, "tauc_gap_ev": 5.668, "bulk_modulus_gpa": 140.449, "shear_modulus_gpa": 56.249, "electronic_dielectric_constant": 4.221, "hse06_gap_between_levels_at_gamma_ev": 5.64, "failures": [], "structure_from_the_learned_potential": {"cubic_cell_side_angstrom": 10.743, "positions_angstrom": {"Hf": [[5.195, 0.947, 6.271], [3.631, 7.011, 9.404], [0.497, 9.287, 8.897], [4.685, 8.032, 1.642], [2.004, 8.732, 3.436], [7.895, 2.178, 5.263], [5.165, 1.94, 0.752], [10.069, 8.398, 6.037], [2.186, 0.21, 1.214], [8.692, 5.331, 4.538], [1.778, 5.603, 3.892], [7.089, 10.476, 1.7], [5.545, 5.01, 0.6], [3.851, 8.006, 6.233], [10.234, 1.629, 0.081], [5.113, 5.641, 3.98], [4.922, 10.143, 9.121], [3.401, 2.864, 3.537], [0.336, 7.431, 0.787], [9.768, 5.835, 7.96], [7.815, 7.443, 2.289], [10.175, 10.424, 2.841], [2.634, 2.001, 8.863], [9.921, 2.752, 7.759], [2.387, 5.0, 7.167], [10.556, 2.919, 3.206], [9.153, 4.91, 0.409], [7.882, 7.738, 9.855], [6.761, 9.037, 4.878], [2.218, 4.503, 0.334], [8.094, 10.574, 8.047]], "La": [[1.635, 0.662, 5.634], [6.189, 4.879, 7.419]], "O": [[0.451, 4.45, 7.354], [2.247, 5.487, 9.169], [9.589, 6.434, 5.991], [9.751, 6.621, 9.891], [9.181, 1.311, 9.141], [8.298, 9.259, 6.399], [2.003, 6.507, 5.709], [6.059, 0.272, 10.723], [6.216, 2.7, 6.253], [9.35, 4.057, 9.267], [6.695, 4.984, 4.984], [5.222, 9.6, 6.149], [0.006, 8.955, 4.271], [6.278, 0.672, 8.071], [1.518, 2.659, 4.331], [5.328, 5.884, 9.523], [6.193, 1.317, 2.347], [8.304, 9.56, 3.162], [8.619, 3.359, 3.827], [8.804, 5.687, 2.453], [2.117, 4.189, 2.371], [3.3, 9.417, 1.98], [9.655, 3.169, 1.27], [8.707, 3.905, 6.509], [1.279, 2.85, 10.276], [3.519, 4.61, 4.805], [1.637, 10.728, 3.39], [6.834, 0.446, 5.033], [3.611, 0.744, 10.3], [5.864, 9.083, 3.022], [5.926, 6.417, 2.25], [8.935, 1.272, 6.7], [6.556, 3.369, 0.277], [3.44, 1.65, 1.939], [4.033, 6.238, 7.377], [0.159, 7.544, 7.758], [1.593, 8.032, 10.077], [0.391, 5.38, 0.737], [0.306, 9.94, 7.042], [9.273, 9.28, 9.238], [9.888, 1.212, 4.133], [6.739, 8.509, 0.798], [0.971, 0.182, 10.14], [3.61, 6.235, 0.699], [6.728, 9.07, 8.816], [10.724, 4.786, 4.134], [3.617, 8.679, 8.137], [1.003, 1.845, 7.693], [7.447, 6.028, 0.289], [4.42, 8.61, 10.472], [3.54, 7.105, 3.402], [3.655, 0.606, 7.706], [2.59, 9.186, 5.291], [3.963, 3.531, 10.648], [0.555, 1.366, 1.815], [8.988, 0.368, 1.18], [4.891, 4.059, 2.566], [0.741, 9.343, 1.605], [1.048, 7.03, 2.692], [3.844, 1.495, 4.929], [7.926, 7.336, 4.298], [9.217, 8.09, 1.008], [3.434, 3.386, 7.675], [5.48, 7.296, 5.268], [7.811, 6.427, 8.19]]}}, "structure_relaxed_by_dft": {"cubic_cell_side_angstrom": 10.707, "positions_angstrom": {"Hf": [[5.197, 0.958, 6.261], [3.572, 6.999, 9.371], [0.54, 9.26, 8.855], [4.674, 8.014, 1.63], [2.005, 8.705, 3.425], [7.905, 2.151, 5.225], [5.147, 1.937, 0.756], [10.059, 8.352, 6.018], [2.173, 0.212, 1.212], [8.659, 5.306, 4.53], [1.765, 5.581, 3.859], [7.061, 10.446, 1.711], [5.525, 5.004, 0.581], [3.841, 8.015, 6.228], [10.194, 1.612, 0.079], [5.085, 5.63, 3.952], [4.9, 10.111, 9.082], [3.387, 2.845, 3.532], [0.316, 7.408, 0.791], [9.752, 5.81, 7.946], [7.784, 7.426, 2.292], [10.137, 10.387, 2.843], [2.686, 2.051, 8.864], [9.907, 2.735, 7.725], [2.379, 4.99, 7.104], [10.522, 2.916, 3.177], [9.104, 4.886, 0.408], [7.86, 7.72, 9.824], [6.746, 8.992, 4.887], [2.193, 4.492, 0.326], [8.084, 10.533, 8.022]], "La": [[1.642, 0.676, 5.637], [6.138, 4.852, 7.394]], "O": [[0.457, 4.43, 7.303], [2.218, 5.442, 9.127], [9.558, 6.4, 5.987], [9.718, 6.592, 9.88], [9.138, 1.302, 9.111], [8.286, 9.209, 6.378], [1.962, 6.516, 5.663], [6.032, 0.267, 10.706], [6.225, 2.687, 6.238], [9.332, 4.034, 9.23], [6.656, 4.963, 4.957], [5.23, 9.557, 6.213], [0.015, 8.91, 4.248], [6.27, 0.684, 8.065], [1.511, 2.66, 4.334], [5.286, 5.856, 9.474], [6.18, 1.339, 2.357], [8.271, 9.517, 3.176], [8.582, 3.354, 3.781], [8.776, 5.671, 2.433], [2.078, 4.145, 2.364], [3.289, 9.389, 1.961], [9.61, 3.151, 1.262], [8.706, 3.874, 6.445], [1.271, 2.826, 10.256], [3.5, 4.601, 4.801], [1.628, 10.697, 3.376], [6.815, 0.425, 5.024], [3.597, 0.728, 10.271], [5.839, 9.053, 3.026], [5.906, 6.392, 2.234], [8.93, 1.246, 6.678], [6.536, 3.362, 0.242], [3.427, 1.643, 1.934], [3.985, 6.259, 7.356], [0.183, 7.509, 7.747], [1.602, 7.98, 10.06], [0.385, 5.35, 0.739], [0.304, 9.91, 7.008], [9.268, 9.237, 9.197], [9.839, 1.218, 4.13], [6.708, 8.489, 0.805], [0.955, 0.163, 10.124], [3.591, 6.19, 0.692], [6.707, 9.041, 8.794], [10.677, 4.779, 4.109], [3.515, 8.688, 8.126], [1.037, 1.858, 7.698], [7.403, 6.011, 0.28], [4.416, 8.568, 10.423], [3.529, 7.069, 3.372], [3.656, 0.636, 7.69], [2.601, 9.182, 5.266], [3.918, 3.47, 10.533], [0.546, 1.363, 1.822], [8.954, 0.356, 1.185], [4.839, 4.048, 2.521], [0.73, 9.31, 1.602], [1.049, 7.006, 2.667], [3.845, 1.479, 4.906], [7.901, 7.3, 4.301], [9.169, 8.085, 1.005], [3.476, 3.41, 7.606], [5.449, 7.271, 5.243], [7.791, 6.39, 8.17]]}}, "run_times": ["melt and quench on the learned potential PET-MAD-S 1.6, 3 runs (100 atoms): 3,372 to 4,160 s each on 4 vCPUs (Intel Xeon).", "r²SCAN+rVV10 relaxation in VASP, 6 runs (98 to 103 atoms): 392 to 851 s each on 16 vCPUs (AMD EPYC, Intel Xeon).", "r²SCAN response to a field in VASP, 4 runs (98 to 100 atoms): 1,758 to 3,308 s each on 16 vCPUs (AMD EPYC).", "r²SCAN+rVV10 force constants in VASP, 4 runs (98 to 100 atoms): 791 to 1,773 s each on 16 vCPUs (AMD EPYC, Intel Xeon).", "r²SCAN+rVV10 elastic constants in VASP, 6 runs (98 to 103 atoms): 1,070 to 2,668 s each on 16 vCPUs (AMD EPYC, Intel Xeon).", "HSE06 levels in VASP, 4 runs (98 to 100 atoms): 234 to 376 s each on 16 vCPUs (AMD EPYC, Intel Xeon).", "r²SCAN optical spectrum in VASP, 4 runs (98 to 100 atoms): 678 to 1,251 s each on 16 vCPUs (AMD EPYC, Intel Xeon).", "melt and quench on the learned potential PET-MAD-S 1.6 (with VASP's single points, to correct its pressure), 3 runs (98 to 103 atoms): 6,400 to 6,987 s each on 4 vCPUs (AMD EPYC)."]}